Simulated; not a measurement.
{"formula": "Ga2SbAs", "space_group": "P-4m2", "property": "lattice thermal conductivity", "of": {"temperature_K": 600}, "method": {"name": "the phonons' Boltzmann equation with three-phonon, four-phonon and isotope scattering, and wave-like tunnelling between branches, on forces from r²SCAN+rVV10", "program": "The DFT code, phono3py 4.13 and FourPhonon 1.3, with our own scripts for the force constants", "known_error": "In our test of r²SCAN near 300 K on 44 crystals that are bonded in three dimensions, it lay typically 13% above single crystals' measured values and 50% above polycrystals', and one in ten was off by a factor of 2."}, "notes": ["The conductivity is the ordered model's. Scattering by disorder is left out, so the disordered alloy's may be several times lower, above all where it mixes unlike masses.", "The conductivity is a mean over directions, for the perfect lattice as it is at 0 K, whether or not that survives to this temperature.", "The force constants were fitted to the forces in 128 randomly displaced supercells, with Born charges found by perturbation theory with r²SCAN.", "The strongest bonds set the cubic forces' share, which says little of a loosely held atom.", "The carriers' medians are weighted by the heat that each mode carries, and that of the free path needn't be the product of the other two. These medians follow whichever modes still carry the heat, so more scattering can raise them.", "Branches are counted from the lowest at each wavevector.", "The phonons' mesh has 3,757 wavevectors, and a listed mode's share of the heat is that of all its equivalent wavevectors together. The modes nearest Γ also stand for the longer waves that the mesh misses, so their shares, and those of the lowest frequencies, depend on the mesh. The four-phonon rates are sampled at random, so the lifetime and share of a mode that is scattered mostly that way can be far off.", "Tunnelling between branches is in the conductivity, and is left out of the shares of the heat and of the medians. Tunnelling isn't calculated again for any figure in grains, with one isotope or without four-phonon scattering.", "The grains' walls are taken to scatter every phonon.", "Wavevectors q are in the reciprocal axes of the conventional cell.", "The values leave out spin–orbit coupling.", "The remaining notes are on the crystal's structure and ground state.", "The ground state's two gaps alone don't show whether spin–orbit coupling has inverted the bands.", "With spin–orbit coupling a gap in r²SCAN+rVV10 is usually too narrow, unless the bands are inverted, so it needn't be nearer the real one than the gap without."], "caution": "The crystal's structure or ground state is in some doubt; see the notes after the results.", "structure": {"cell": {"a": 4.157, "c": 5.88}, "sites": [["Ga", "2g", 0, 0.5, 0.2672], ["Sb", "1a", 0, 0, 0], ["As", "1c", 0.5, 0.5, 0.5]], "relaxed_in": "r²SCAN+rVV10", "starting_structure": "an ordered model of a disordered alloy, made by putting other elements into a structure from the Materials Project or the Crystallography Open Database and relaxing it with the learned potential PET-OMat"}, "values": {"conductivity_W_per_m_K": 12, "conductivity_by_axis_W_per_m_K": {"a": 12, "b": 12, "c": 11}, "isotopically_pure_conductivity_W_per_m_K": 12, "conductivity_in_100_nm_grains_W_per_m_K": 6.1, "lattice_thermal_diffusivity_mm2_per_s": 7.3, "isochoric_heat_capacity_MJ_per_m3_K": 1.61, "heat_carriers": {"median_free_path_nm": 92, "median_speed_km_per_s": 2.4, "median_lifetime_ps": 39, "percent_of_heat_capacity_that_carries_half_the_heat": 1.7}, "frequency_below_which_heat_is_carried_cm-1": {"50%": 49, "90%": 107}, "percent_of_heat_by_frequency_cm-1": {"0 to 20": 13, "20 to 40": 27, "40 to 60": 26, "60 to 80": 16, "80 to 100": 6, "100 to 120": 5, "120 to 140": 3, "over 140": 4}, "percent_of_heat_by_branch": {"1": 29, "2": 26, "3": 24, "4": 7, "5": 11, "6": 1, "7 to 12": 2}, "modes_that_carry_the_most_heat": [{"branch": 3, "at": "q = (1/17, 0, 0)", "equivalent_wavevectors": 4, "frequency_cm-1": 22, "speed_km_per_s": 4.7, "lifetime_ps": 200, "percent_of_heat": 3.2}, {"branch": 1, "at": "q = (1/17, 0, 0)", "equivalent_wavevectors": 4, "frequency_cm-1": 10, "speed_km_per_s": 2.1, "lifetime_ps": 700, "percent_of_heat": 2.4}, {"branch": 3, "at": "q = (1/17, 0, 1/13)", "equivalent_wavevectors": 8, "frequency_cm-1": 31, "speed_km_per_s": 4.8, "lifetime_ps": 76, "percent_of_heat": 2.1}, {"branch": 3, "at": "q = (0, 0, 1/13)", "equivalent_wavevectors": 2, "frequency_cm-1": 19, "speed_km_per_s": 4.3, "lifetime_ps": 290, "percent_of_heat": 1.7}, {"branch": 1, "at": "q = (1/17, 0, 1/13)", "equivalent_wavevectors": 8, "frequency_cm-1": 15, "speed_km_per_s": 2.3, "lifetime_ps": 250, "percent_of_heat": 1.5}, {"branch": 3, "at": "q = (1/17, 1/17, 0)", "equivalent_wavevectors": 4, "frequency_cm-1": 28, "speed_km_per_s": 4.2, "lifetime_ps": 140, "percent_of_heat": 1.5}, {"branch": 3, "at": "q = (1/17, 1/17, 1/13)", "equivalent_wavevectors": 8, "frequency_cm-1": 37, "speed_km_per_s": 4.4, "lifetime_ps": 70, "percent_of_heat": 1.5}, {"branch": 2, "at": "q = (1/17, 0, 1/13)", "equivalent_wavevectors": 8, "frequency_cm-1": 16, "speed_km_per_s": 2.5, "lifetime_ps": 200, "percent_of_heat": 1.4}], "heat_capacity_weighted_anharmonic_linewidth_percent_of_frequency": 1.4, "cubic_forces_at_classical_thermal_displacements_percent_of_harmonic": 24, "four_phonon_percent_of_heat_carrying_phonons_scattering": 22, "tunnelling_percent_of_conductivity": 1}, "ground_state": {"method": "r²SCAN+rVV10", "program": "dft", "energy_above_hull_meV_per_atom": 35, "magnetic_order": "none"}, "notes_on_the_results": {"notes": ["The conductivity would be 33% higher without four-phonon scattering, and 2% lower in the relaxation-time approximation.", "Our own correction for the longest sound waves, which phono3py's mesh samples poorly, gives 9% of the conductivity.", "A separate calculation of its harmonic spectrum, by frozen waves, found no imaginary mode at its own wavevectors.", "The remaining notes are on the crystal's structure and ground state.", "In r²SCAN+rVV10, a gap as narrow as this crystal's is often half the real one, or less."]}, "run_times": {"this_property": ["Drawing of randomly displaced supercells: 1 s on 4 vCPUs (Intel Xeon).", "r²SCAN+rVV10 single point, 130 runs: from 7 s (16 atoms, 45 k-points) to 44 s (32 atoms, 36 k-points) on 16 vCPUs, summing to 36 min.", "r²SCAN+rVV10 single point, 2 runs (16 atoms, 3×3×3 k-mesh): 16 s each on 4 vCPUs (AMD EPYC).", "r²SCAN DFPT permittivity and Born charges with their ground state (4 atoms, 392 k-points, 4,400-point k-mesh for the density and further k-points of its own for the field's response): 1.7 min on 4 vCPUs (AMD EPYC).", "phono3py and FourPhonon, phonon Boltzmann transport with three-phonon scattering and randomly sampled four-phonon processes, after a fit of force constants to given forces (4 atoms, 3,757 three-phonon q-points): 2.0 min on 16 vCPUs (Intel Xeon).", "Together these used 10 vCPU-hours."]}}